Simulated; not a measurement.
{"formula": "C14H13NO2", "space_group": "P-1", "property": "band gap under pressure", "method": {"name": "r²SCAN+rVV10, from cells of slightly less and more volume with the shape and atoms relaxed, at 0 K", "program": "dft", "known_error": "In our tests of r²SCAN on nine mostly stiff crystals without moments, the gap's dE/d ln V was on average 1.0 eV from the measured one and its dE/dP 7 meV per GPa, though a soft crystal's error per GPa can be many times that."}, "notes": ["Its molecules, chains or layers are only weakly bound to one another, so the modulus, and any slope per GPa, is rough.", "The remaining notes are on the crystal's structure and ground state.", "In a crystal of molecules, the gap in r²SCAN+rVV10 was typically 35 to 45% narrower than by G₀W₀ in our tests."], "values": {"gap_slope_with_pressure_meV_per_GPa": -198, "gap_slope_with_log_volume_eV": 2.11, "least_direct_gap_slope_with_log_volume_eV": 2.08, "hydrostatic_bulk_modulus_GPa": 10.7}, "structure": {"cell": {"a": 6.319, "b": 7.143, "c": 13.349, "alpha": 90.71, "beta": 93.15, "gamma": 113.14}, "sites": [["C", "2i", -0.0007, 0.3659, 0.1131], ["C", "2i", 0.0225, 0.9348, 0.668], ["C", "2i", 0.0323, 0.0986, 0.7276], ["C", "2i", 0.0333, 0.5058, 0.8118], ["C", "2i", 0.1401, 0.8253, 0.2846], ["C", "2i", 0.1589, 0.1606, 0.4043], ["C", "2i", 0.1643, 0.3374, 0.4677], ["C", "2i", 0.1842, 0.8172, 0.918], ["C", "2i", 0.2175, 0.4221, 0.066], ["C", "2i", 0.2529, 0.5665, 0.7739], ["C", "2i", 0.3226, 0.92, 0.3561], ["C", "2i", 0.3321, 0.0861, 0.4143], ["C", "2i", 0.3984, 0.8732, 0.8803], ["C", "2i", 0.4315, 0.7441, 0.8089], ["H", "2i", 0.0102, 0.2938, 0.5103], ["H", "2i", 0.1561, 0.8761, 0.6795], ["H", "2i", 0.1695, 0.1635, 0.786], ["H", "2i", 0.1687, 0.4641, 0.4213], ["H", "2i", 0.1536, 0.9144, 0.9733], ["H", "2i", 0.2815, 0.4728, 0.7164], ["H", "2i", 0.3003, 0.6856, 0.1962], ["H", "2i", 0.3143, 0.3925, 0.5213], ["H", "2i", 0.3766, 0.3497, 0.9647], ["H", "2i", 0.4599, 0.8648, 0.364], ["H", "2i", 0.4783, 0.1598, 0.4678], ["H", "2i", 0.4005, 0.2162, 0.2206], ["H", "2i", 0.4615, -0.0139, 0.0938], ["O", "2i", 0.2208, 0.2953, 0.9942], ["O", "2i", 0.391, 0.5795, 0.0905], ["N", "2i", 0.1466, 0.6674, 0.2233]], "relaxed_in": "r²SCAN+rVV10", "starting_structure": "a measured one from the Crystallography Open Database"}, "ground_state": {"method": "r²SCAN+rVV10", "program": "dft", "energy_above_hull_meV_per_atom": 152, "band_gap_eV": 2.36, "magnetic_order": "none"}, "notes_on_the_results": {"notes": ["With 2% less and more volume (steps of 0.02 in ln V), and the shape and atoms relaxed, the pressure changes by +0.23 and −0.20 GPa, which is a bulk modulus of 10.7 GPa. Each 1% of volume changes a by 0.52%, b by 0.30% and c by 0.23%, and the angles too.", "The r²SCAN+rVV10 gap changes by −43 meV when squeezed and by +42 meV when stretched, so dE/d ln V is 2.11 eV and dE/dP is −197.8 meV per GPa.", "The least direct gap changes by −42 meV when squeezed and by +41 meV when stretched, so its dE/d ln V is 2.08 eV and its dE/dP is −195.0 meV per GPa.", "The remaining notes are on the crystal's structure and ground state.", "Its volume ends 8% smaller than in the measured structure from which it began. The calculation leaves out thermal and zero-point expansion."]}, "run_times": {"this_property": ["r²SCAN+rVV10 relaxation in a fixed cell, 11 runs (60 atoms, 90 k-points): from 15 s (1 step) to 3.5 min (9 steps) on 16 vCPUs, summing to 13 min.", "r²SCAN+rVV10 single point with band energies, 3 runs (60 atoms, 18 k-points, bands at 64 k-points): 10 to 20 s each on 16 vCPUs, summing to 40 s.", "Together these used 3.7 vCPU-hours."]}}